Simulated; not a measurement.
{"formula": "BaNiPaS3", "space_group": "Cmcm", "property": "effective masses", "method": {"name": "r²SCAN without spin–orbit coupling or phonons, as the bare bands' conductivity masses, averaged over each edge's carriers at 300 K", "program": "The DFT code and BoltzTraP2 26.3.1", "known_error": "We have no test on magnets or on f bands, whose masses depend strongly on the functional."}, "notes": ["A carrier's mass is the harmonic mean over directions.", "The distance to the next band is the least at one k-point, among the states within 0.1 eV of the edge.", "Spin–orbit coupling splits a degenerate valence top, and can make the holes' density-of-states mass lighter.", "The moments are held in their order, which a real crystal may have lost at 300 K. Another order, even of nearly the same energy, can halve or double a heavy mass.", "In reality an actinide's 5f bands are much changed by spin–orbit coupling and by correlation, which are left out, so the figures for any edge that is made of them are only a rough guide.", "The remaining notes are on the crystal's structure and ground state.", "Few compounds of Pa have been made, so a missing competing phase is likelier than usual.", "A partly filled 5f shell has several states in r²SCAN, and a calculation can end in one that is up to 0.1 eV per atom above the lowest, with another gap and another ranking of the magnetic orders.", "r²SCAN puts the filled 5f levels of protactinium too high and the empty ones too low, so the real gap may be much wider than r²SCAN's.", "The ground state's two gaps alone don't show whether spin–orbit coupling has inverted the bands.", "r²SCAN can choose the wrong magnetic order, or give one to a crystal that really has none."], "caution": "Some of these results are doubtful; see the notes after them.", "structure": {"cell": {"a": 3.89, "b": 13.644, "c": 10.248}, "sites": [["Ba", "4c", 0, 0.2577, 0.25], ["Ni", "4c", 0, 0.5308, 0.25], ["Pa", "4a", 0, 0, 0], ["S", "4c", 0, 0.9397, 0.25], ["S", "8f", 0, 0.3681, 0.5723]], "relaxed_in": "r²SCAN", "starting_structure": "a calculated one from the Alexandria database"}, "values": {"electron_mass_mₑ": 1.6, "electron_masses_by_direction_mₑ": {"along a": 0.91, "along c": 2.2, "along b": 2.6}, "electron_density_of_states_mass_mₑ": 2.0, "effective_density_of_conduction_states_at_300_K_per_cm3": 7e+19, "distance_to_the_next_conduction_band_of_its_spin_eV": 0.0, "hole_mass_mₑ": 2.0, "hole_masses_by_direction_mₑ": {"along a": 1.2, "along b": 3.0, "along c": 3.1}, "hole_density_of_states_mass_mₑ": 3.4, "effective_density_of_valence_states_at_300_K_per_cm3": 1.6e+20, "distance_to_the_next_valence_band_of_its_spin_eV": 0.0}, "ground_state": {"method": "r²SCAN", "program": "dft", "energy_above_hull_meV_per_atom": 25, "magnetic_order": "antiferromagnetic"}, "notes_on_the_results": {"notes": ["Two bands of one spin meet at the valence top, to within 5 meV.", "The gap of these bands, 0.21 eV, is well under HSE06's, 0.59, so their edges may be other states than the real ones, or have other shapes.", "The magnetic cell is twice as large as the crystal's primitive cell. That folds the bands, so the next band can be the same one, brought from another wavevector.", "The remaining notes are on the crystal's structure and ground state.", "The ground state's moments on protactinium are the spins alone, without the orbital moments that spin–orbit coupling brings. The real moments on protactinium, and their order, may be quite different, or they may vanish."]}, "run_times": {"this_property": ["r²SCAN single point with band energies, 6 runs (24 atoms, 216 k-points, spin-polarised): from 86 s (bands at 28 k-points) to 3.5 min (bands at 114 k-points) on 16 vCPUs, summing to 14 min.", "BoltzTraP2, band interpolation and Boltzmann transport (24 atoms, 28 bands, 441 irreducible k-points): 11 s on 4 vCPUs (AMD EPYC).", "Together these used 3.7 vCPU-hours."]}}